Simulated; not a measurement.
{"property": "XPS core-level shifts at a defect", "host": "crystalline InGaZnO₄, with Ga and Zn ordered in rows", "formula": "InGaZnO4", "space_group": "P2/m", "defect": "Li on a site of Zn next to a vacancy of O", "symbol": "Li_Zn–v_O(+1)", "charge": 1, "series": ["Core-level shifts of Li in crystalline InGaZnO₄, with Ga and Zn ordered in rows", "Core-level shifts of the host's atoms around a guest on a site of Zn next to a vacancy of O in crystalline InGaZnO₄, with Ga and Zn ordered in rows"], "method": "Every value is calculated by DFT, and not measured, in the plane-wave PAW program VASP 6.6.1. The cell has 168 sites, on a lattice from r²SCAN in our DFT code, with one mean-value k-point, a cutoff of 410 eV, a finer grid for the density than usual and the PAW files Ga_d_GW, In_d, Li_GW, O and Zn. The start is the lowest state of this charge in an earlier search of many sites, shapes and spins, in r²SCAN and HSE06. Its relaxation is in the meta-GGA r²SCAN, as a closed shell. That state's bonds, charges and core levels are used to choose at most three atoms, within 5.5 Å of the defect. On that structure, r²SCAN, the screened hybrid HSE06 and the GGA PBEsol give each one's binding energy as the difference of two total energies (ΔSCF), without and with a whole core hole. Its electron leaves the cell, the valence electrons relax, and the atoms and the other core electrons are held. The hole has no spin, and there is no spin–orbit coupling. Such an energy holds a constant of the PAW file, so only its shift is given, from a reference in the same supercell. Our own code aligns each cell with the perfect one by its far atoms' core levels, and takes out the potential of a charged defect's images, as Kumagai and Oba's point charges (Phys. Rev. B 89, 195205) in the crystal's calculated static permittivity. Bader charges are from critic2, with the smooth valence density summed in the whole density's basins, so they can differ from all-electron ones. The warm-ups start from neutral atoms' density, which in a charged cell draws a harmless warning from VASP's mixer (BRMIX).", "definitions": "A positive shift is to a higher binding energy. It's that between two peaks of one sample, with one Fermi level, in the limit of few defects. A defect that moves the Fermi level also moves all the peaks together, which isn't counted. A charged defect's own potential is counted, with no screening by free carriers or by a nearby defect of the other sign. The initial-state part is from the Kohn–Sham core level in the ground state, and the screening part is the rest, which is negative where the electrons screen the hole better than at the reference. The final state is the one that an SCF with a closed shell reached, and there are no satellites, widths or intensities. Few atoms lie beside a dilute defect, so a shift doesn't show that its peak could be seen. A small v is a vacancy.", "lab_check": "This method missed its lab check, whose mark was a mean miss of 25%. On 36 shifts of a host's atom with one or two known bonds changed, r²SCAN's mean miss was 0.63 eV, or 56% of the measured shifts' mean size (59% in HSE06 and 52% in PBEsol). Of the 34 that were measured at 0.3 eV or more, it gave 33 the right sign and 1 almost no shift, but it gave the smaller shift of Si–H in silicon the wrong sign. All are lines of O, C, Si, Ge or As, so no metal's line was checked, and none was measured at a lone defect in a bulk crystal. They are of the same bond at a surface, at an interface or in a film, where its strain, screening and charge differ. Our shift was too large in 13 of the 14 where our defect was charged (mostly O–H), and too small in 15 of the 22 where it was neutral. On 6 shifts between two forms of a guest, mostly in heavily doped or implanted samples, r²SCAN's mean miss was 2.55 eV (89%), with every sign right. Most of that miss is from two shifts in SiO₂ between forms of opposite charge, which it made about 2.5 times too large.", "known_error": "In our tests in r²SCAN, a cell about twice as large moved 35 shifts at 16 charged defects by a mean 0.02 eV (1.5% of their mean size) and at most 0.08, and 12 shifts at 6 neutral ones by a mean 0.04 eV (6%) and at most 0.15, at a deep defect in silicon. A cutoff of 600 eV with harder PAW files for the light elements moved 20 shifts by a mean 0.01 eV (0.7%). Like atoms' core levels in the perfect cells differ by up to 0.04 eV, and mostly by under 0.01, so a shift of under 0.1 eV means little. Searching 61 defects again, with three times the random moves, found a lower state at 7 of their 183 stable charges (4%).", "lines": [{"line": "Li 1s", "atom": "Li1", "which": "the defect's own Li", "neighbours_in_r²SCAN": "4 O at 1.91 to 1.97 Å", "Bader_charge_in_r²SCAN_e": 0.85, "against": "the line of Li_Zn(-1) in the same crystal", "shift_eV": {"r²SCAN": 0.6, "HSE06": 0.6, "PBEsol": 0.58}, "agreement_between_methods": "The three methods agree on the sign. They span 0.02 eV, or 3% of their mean size.", "parts_in_r²SCAN_eV": {"initial_state": 0.68, "screening": -0.08}, "alignment_and_images_included_in_r²SCAN_eV": 0.49, "reference_sites_in_r²SCAN": [{"neighbours": "5 O at 1.95 to 2.45 Å", "Bader_charge_e": 0.86}]}, {"line": "O 1s", "atom": "O2", "which": "the O whose bonds the defect changes most, or one of several such, which is on or near a site of its own, 1.9 Å from the nearest part of the defect", "neighbours_in_r²SCAN": "1 Ga at 1.89 Å, 1 Li at 1.91 Å, 1 Zn at 1.99 Å and 1 In at 2.37 Å", "Bader_charge_in_r²SCAN_e": -1.32, "against": "the line of O on the same kind of site in the perfect crystal", "shift_eV": {"r²SCAN": -0.22, "HSE06": -0.21, "PBEsol": -0.25}, "shift_from_the_mean_line_of_all_its_sites_eV": {"r²SCAN": -0.15, "HSE06": -0.15, "PBEsol": -0.15}, "agreement_between_methods": "The three methods agree on the sign. They span 0.04 eV, or 18% of their mean size.", "parts_in_r²SCAN_eV": {"initial_state": -0.06, "screening": -0.16}, "alignment_and_images_included_in_r²SCAN_eV": 0.16, "reference_sites_in_r²SCAN": [{"is_this_atom's": true, "share": 0.25, "neighbours": "2 Ga at 1.88 to 2.15 Å and 2 Zn at 1.97 to 1.98 Å", "Bader_charge_e": -1.3, "shift_from_the_mean_eV": 0.07}, {"share": 0.25, "neighbours": "2 Ga at 1.89 to 1.90 Å and 2 Zn at 1.99 to 2.34 Å", "Bader_charge_e": -1.3, "shift_from_the_mean_eV": 0.27}, {"share": 0.25, "neighbours": "1 Zn at 1.98 Å and 3 In at 2.15 to 2.17 Å", "Bader_charge_e": -1.28, "shift_from_the_mean_eV": -0.24}, {"share": 0.25, "neighbours": "1 Ga at 1.94 Å and 3 In at 2.21 to 2.23 Å", "Bader_charge_e": -1.3, "shift_from_the_mean_eV": -0.1}]}, {"line": "In 3d", "atom": "In8", "which": "the In whose bonds the defect changes most, or one of several such, which is on or near a site of its own, 2.4 Å from the nearest part of the defect", "neighbours_in_r²SCAN": "5 O at 2.10 to 2.21 Å", "Bader_charge_in_r²SCAN_e": 1.87, "against": "the line of In on the same kind of site in the perfect crystal", "shift_eV": {"r²SCAN": 0.72, "HSE06": 0.78, "PBEsol": 0.69}, "shift_from_the_mean_line_of_all_its_sites_eV": {"r²SCAN": 0.7, "HSE06": 0.75, "PBEsol": 0.67}, "agreement_between_methods": "The three methods agree on the sign. They span 0.09 eV, or 12% of their mean size.", "parts_in_r²SCAN_eV": {"initial_state": 0.79, "screening": -0.07}, "alignment_and_images_included_in_r²SCAN_eV": 0.15, "reference_sites_in_r²SCAN": [{"is_this_atom's": true, "share": 0.5, "neighbours": "6 O at 2.17 to 2.23 Å", "Bader_charge_e": 1.94, "shift_from_the_mean_eV": -0.03}, {"share": 0.5, "neighbours": "6 O at 2.15 to 2.21 Å", "Bader_charge_e": 1.94, "shift_from_the_mean_eV": 0.03}]}], "structure_in_r²SCAN": {"shape": "One Li lies 0.35 Å from a 5-fold site of Zn, with 4 O at 1.91 to 1.97 Å. A 4-fold site of O is empty, 2.33 Å from the Li. Of the host's other atoms, these have drawn together: In–O from 3.38 to 2.37 Å. The empty site of O is of kind 3 of 4, which has 1 Zn at 1.98 Å and 3 In at 2.15 to 2.17 Å in the perfect crystal.", "largest_force_eV_per_Å": 0.03, "triplet_above_the_closed_shell_at_this_structure_and_k_point_eV": 2.41, "nearest_and_most_shifted_atoms": {"columns": "atom, x, y and z (Å from the defect's middle), Bader charge (e), and initial-state shift (eV; Ga 2p, In 3d, Li 1s, O 1s and Zn 2p) from its own site in the perfect crystal, or for one of the defect's own atoms from its reference", "rows": ["Li1 0.023 -0.001 1.164 +0.85 +0.68", "O2 1.608 -0.819 0.486 -1.32 -0.06", "O3 0.067 1.918 1.196 -1.33 -0.25", "O4 -1.660 -0.954 1.022 -1.33 -0.25", "O5 0.129 0.009 3.134 -1.32 +0.29", "In6 1.790 -1.012 -1.872 +1.89 +0.67", "In7 -1.781 -1.034 -2.300 +1.87 +0.78", "In8 0.002 2.084 -2.292 +1.87 +0.79", "O9 1.565 0.850 -2.949 -1.25 +0.76", "O10 0.043 -1.786 -3.113 -1.28 +0.62", "O11 -1.599 0.920 -3.183 -1.28 +0.67", "Ga12 0.056 1.916 3.310 +1.93 +0.17", "Zn13 -1.620 -0.924 3.404 +1.33 +0.21", "Ga14 1.663 -0.920 3.589 +1.89 +0.39", "Zn15 1.633 -2.781 0.844 +1.33 +0.18", "Ga16 3.254 0.028 0.849 +1.92 +0.11", "O17 3.158 -0.045 2.938 -1.30 +0.61", "O18 1.717 -2.717 3.078 -1.30 +0.60"]}, "references": {"Li_Zn(-1)": "One Li lies on a 5-fold site of Zn, with 5 O at 1.95 to 2.45 Å."}, "primitive_cell_Å": ["6.6346 0.0248 0.0275", "-1.6479 2.8543 0.0000", "1.6985 0.9806 8.6074"], "supercell_matrix": [[-2, -3, 1], [0, 3, -1], [-1, -3, -1]], "nearest_image_Å": 13.2}, "run_times": ["r²SCAN relaxation in VASP, with core levels and a triplet's single point, 2 runs (167 to 168 atoms): 1,771 to 2,874 s each on 16 vCPUs (AMD EPYC, Intel Xeon).", "r²SCAN relaxation of the perfect cell in VASP, with core levels (168 atoms): 1,183 s on 16 vCPUs (AMD EPYC).", "r²SCAN single point in VASP, and its Bader charges in critic2, 3 runs (167 to 168 atoms): 760 to 2,211 s each on 16 vCPUs (AMD EPYC, Intel Xeon).", "r²SCAN single points without a core hole and with each, in VASP, from a semilocal warm-up, 4 runs (167 to 168 atoms): 2,516 to 4,838 s each on 16 vCPUs (AMD EPYC, Intel Xeon).", "HSE06 single point without a core hole, in VASP, from a semilocal warm-up, 3 runs (167 to 168 atoms): 2,766 to 3,777 s each on 16 vCPUs (AMD EPYC, Intel Xeon).", "HSE06 single point with a core hole, in VASP, from a semilocal warm-up, 10 runs (167 to 168 atoms): 2,546 to 4,258 s each on 16 vCPUs (AMD EPYC, Intel Xeon).", "PBEsol single points without a core hole and with each, in VASP, from a semilocal warm-up, 4 runs (167 to 168 atoms): 609 to 3,202 s each on 16 vCPUs (AMD EPYC, Intel Xeon).", "PBEsol single point without a core hole, in VASP, from a semilocal warm-up (168 atoms): 293 s on 16 vCPUs (AMD EPYC)."]}